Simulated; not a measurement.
{"formula": "Mn3(PO4)2", "space_group": "P2_1/c", "property": "infrared spectrum", "method": {"name": "r²SCAN+U (U = 1.7 eV on Mn), from the harmonic vibrations at Γ and the Born charges, with those charges from Berry phases, and with the electronic permittivity in HSE06", "program": "dft", "known_error": "In our tests of r²SCAN on 200 measured infrared and Raman lines of 41 crystals, half of the frequencies were within 1.6% and nine in ten within 7%, soft ones worst, but no intensity was compared with a measurement; none of those tests was on a magnet."}, "notes": ["In our tests HSE06's electronic permittivity was 5% below the measured one in MnO, and 7 to 25% below PBEsol+U's in four oxides.", "By symmetry, the optical modes are 39Ag + 39Bg, seen in Raman spectra alone; and 38Au + 37Bu, seen in infrared spectra alone.", "Only a few kinds of bond are examined in naming a mode's motion, so it may also stretch others.", "The lines are at their harmonic, transverse frequencies. Stability away from Γ wasn't calculated. Intensities are areas, averaged over directions and for a mole of the formula as it's written. A relative one has the largest as 100, and is null where symmetry forbids the line. Brackets give the direction of the field that is absorbed. Only the main shares of the kinetic energy are given.", "The remaining notes are on the crystal's structure and ground state.", "In our tests on oxides of divalent Mn or Ni, the gap in r²SCAN with a U was mostly too narrow, by up to 1.8 eV.", "r²SCAN+U can choose the wrong magnetic order, or give one to a crystal that really has none."], "caution": "Some of these results are doubtful; see the notes after them.", "structure": {"cell": {"a": 8.793, "b": 11.509, "c": 6.261, "beta": 98.9}, "sites": [["Mn", "4e", 0.0581, 0.115, 0.1514], ["Mn", "4e", 0.2744, 0.0747, 0.6686], ["Mn", "4e", 0.3656, 0.6944, 0.6261], ["P", "4e", 0.0875, 0.6393, 0.888], ["P", "4e", 0.3929, 0.086, 0.1922], ["O", "4e", 0.0646, 0.205, 0.604], ["O", "4e", 0.0722, 0.5678, 0.6765], ["O", "4e", 0.1251, 0.567, 0.0952], ["O", "4e", 0.2186, 0.7272, 0.8745], ["O", "4e", 0.2711, 0.0819, 0.9874], ["O", "4e", 0.2992, 0.1243, 0.3678], ["O", "4e", 0.4677, 0.5348, 0.7413], ["O", "4e", 0.4819, 0.6766, 0.3321]], "relaxed_in": "r²SCAN+U (U = 1.7 eV on Mn)", "starting_structure": "a calculated one from the Materials Project"}, "values": {"infrared_active_lines": 75, "strongest_line_cm-1": 1018, "its_intensity_km_per_mol": 1611, "total_intensity_km_per_mol": 8515, "highest_polar_longitudinal_frequency_cm-1": 1141, "lines": [{"frequency_cm-1": 62, "symmetry": "Au (∥ b)", "relative_intensity": 0, "raman_active": false, "kinetic_energy": "Mn 62%, O 25%"}, {"frequency_cm-1": 68, "symmetry": "Ag", "relative_intensity": null, "raman_active": true, "kinetic_energy": "Mn 70%, O 24%"}, {"frequency_cm-1": 75, "symmetry": "Au (∥ b)", "relative_intensity": 0, "raman_active": false, "kinetic_energy": "Mn 57%, O 30%"}, {"frequency_cm-1": 76, "symmetry": "Bu (⊥ b)", "relative_intensity": 0, "raman_active": false, "kinetic_energy": "Mn 57%, O 41%"}, {"frequency_cm-1": 81, "symmetry": "Ag", "relative_intensity": null, "raman_active": true, "kinetic_energy": "Mn 56%, O 33%"}, {"frequency_cm-1": 81, "symmetry": "Bg", "relative_intensity": null, "raman_active": true, "kinetic_energy": "Mn 87%"}, {"frequency_cm-1": 91, "symmetry": "Au (∥ b)", "relative_intensity": 0, "raman_active": false, "kinetic_energy": "O 56%, Mn 37%"}, {"frequency_cm-1": 92, "symmetry": "Ag", "relative_intensity": null, "raman_active": true, "kinetic_energy": "Mn 67%, O 27%"}, {"frequency_cm-1": 92, "symmetry": "Bg", "relative_intensity": null, "raman_active": true, "kinetic_energy": "Mn 57%, O 37%"}, {"frequency_cm-1": 94, "symmetry": "Bg", "relative_intensity": null, "raman_active": true, "kinetic_energy": "Mn 80%, O 15%"}, {"frequency_cm-1": 97, "symmetry": "Bu (⊥ b)", "relative_intensity": 2, "raman_active": false, "kinetic_energy": "Mn 75%, O 20%"}, {"frequency_cm-1": 98, "symmetry": "Au (∥ b)", "relative_intensity": 0, "raman_active": false, "kinetic_energy": "Mn 59%, O 30%"}, {"frequency_cm-1": 99, "symmetry": "Ag", "relative_intensity": null, "raman_active": true, "kinetic_energy": "Mn 62%, O 26%"}, {"frequency_cm-1": 103, "symmetry": "Bu (⊥ b)", "relative_intensity": 2, "raman_active": false, "kinetic_energy": "Mn 59%, O 35%"}, {"frequency_cm-1": 104, "symmetry": "Ag", "relative_intensity": null, "raman_active": true, "kinetic_energy": "Mn 72%, O 20%"}, {"frequency_cm-1": 104, "symmetry": "Au (∥ b)", "relative_intensity": 0, "raman_active": false, "kinetic_energy": "Mn 68%, O 30%"}, {"frequency_cm-1": 106, "symmetry": "Bg", "relative_intensity": null, "raman_active": true, "kinetic_energy": "Mn 48%, O 37%"}, {"frequency_cm-1": 111, "symmetry": "Bu (⊥ b)", "relative_intensity": 4, "raman_active": false, "kinetic_energy": "O 48%, Mn 45%"}, {"frequency_cm-1": 111, "symmetry": "Bg", "relative_intensity": null, "raman_active": true, "kinetic_energy": "Mn 66%, O 29%"}, {"frequency_cm-1": 112, "symmetry": "Ag", "relative_intensity": null, "raman_active": true, "kinetic_energy": "Mn 69%, O 27%"}, {"frequency_cm-1": 116, "symmetry": "Bu (⊥ b)", "relative_intensity": 4, "raman_active": false, "kinetic_energy": "Mn 51%, O 40%"}, {"frequency_cm-1": 120, "symmetry": "Au (∥ b)", "relative_intensity": 0, "raman_active": false, "kinetic_energy": "Mn 51%, O 44%"}, {"frequency_cm-1": 126, "symmetry": "Ag", "relative_intensity": null, "raman_active": true, "kinetic_energy": "Mn 58%, O 33%"}, {"frequency_cm-1": 126, "symmetry": "Bg", "relative_intensity": null, "raman_active": true, "kinetic_energy": "Mn 58%, O 38%"}, {"frequency_cm-1": 127, "symmetry": "Au (∥ b)", "relative_intensity": 2, "raman_active": false, "kinetic_energy": "Mn 64%, O 27%"}, {"frequency_cm-1": 136, "symmetry": "Au (∥ b)", "relative_intensity": 0, "raman_active": false, "kinetic_energy": "Mn 66%, O 26%"}, {"frequency_cm-1": 144, "symmetry": "Bu (⊥ b)", "relative_intensity": 1, "raman_active": false, "kinetic_energy": "Mn 42%, O 41%, P 18%"}, {"frequency_cm-1": 145, "symmetry": "Ag", "relative_intensity": null, "raman_active": true, "kinetic_energy": "O 58%, Mn 31%"}, {"frequency_cm-1": 147, "symmetry": "Bg", "relative_intensity": null, "raman_active": true, "kinetic_energy": "O 53%, Mn 36%"}, {"frequency_cm-1": 148, "symmetry": "Bu (⊥ b)", "relative_intensity": 2, "raman_active": false, "kinetic_energy": "Mn 52%, O 43%"}, {"frequency_cm-1": 150, "symmetry": "Ag", "relative_intensity": null, "raman_active": true, "kinetic_energy": "O 53%, Mn 43%"}, {"frequency_cm-1": 155, "symmetry": "Bg", "relative_intensity": null, "raman_active": true, "kinetic_energy": "Mn 57%, O 35%"}, {"frequency_cm-1": 158, "symmetry": "Au (∥ b)", "relative_intensity": 3, "raman_active": false, "kinetic_energy": "O 71%, Mn 19%"}, {"frequency_cm-1": 159, "symmetry": "Ag", "relative_intensity": null, "raman_active": true, "kinetic_energy": "O 66%, Mn 20%"}, {"frequency_cm-1": 163, "symmetry": "Bg", "relative_intensity": null, "raman_active": true, "kinetic_energy": "O 67%, Mn 21%"}, {"frequency_cm-1": 163, "symmetry": "Bu (⊥ b)", "relative_intensity": 7, "raman_active": false, "kinetic_energy": "O 50%, Mn 44%"}, {"frequency_cm-1": 165, "symmetry": "Au (∥ b)", "relative_intensity": 4, "raman_active": false, "kinetic_energy": "O 58%, Mn 24%, P 19%", "motion": "shifts PO₄ groups"}, {"frequency_cm-1": 169, "symmetry": "Bu (⊥ b)", "relative_intensity": 15, "raman_active": false, "kinetic_energy": "O 51%, Mn 43%"}, {"frequency_cm-1": 169, "symmetry": "Bu (⊥ b)", "relative_intensity": 6, "raman_active": false, "kinetic_energy": "Mn 53%, O 35%"}, {"frequency_cm-1": 173, "symmetry": "Bg", "relative_intensity": null, "raman_active": true, "kinetic_energy": "O 68%, Mn 25%"}, {"frequency_cm-1": 178, "symmetry": "Ag", "relative_intensity": null, "raman_active": true, "kinetic_energy": "O 54%, Mn 38%"}, {"frequency_cm-1": 184, "symmetry": "Au (∥ b)", "relative_intensity": 0, "raman_active": false, "kinetic_energy": "O 60%, Mn 26%"}, {"frequency_cm-1": 185, "symmetry": "Ag", "relative_intensity": null, "raman_active": true, "kinetic_energy": "O 67%, Mn 28%"}, {"frequency_cm-1": 187, "symmetry": "Bg", "relative_intensity": null, "raman_active": true, "kinetic_energy": "O 67%, Mn 25%"}, {"frequency_cm-1": 188, "symmetry": "Au (∥ b)", "relative_intensity": 0, "raman_active": false, "kinetic_energy": "O 71%, Mn 23%", "motion": "turns PO₄ groups"}, {"frequency_cm-1": 189, "symmetry": "Bu (⊥ b)", "relative_intensity": 3, "raman_active": false, "kinetic_energy": "O 73%, Mn 26%", "motion": "turns PO₄ groups"}, {"frequency_cm-1": 194, "symmetry": "Ag", "relative_intensity": null, "raman_active": true, "kinetic_energy": "O 54%, Mn 35%"}, {"frequency_cm-1": 200, "symmetry": "Au (∥ b)", "relative_intensity": 0, "raman_active": false, "kinetic_energy": "O 54%, Mn 36%"}, {"frequency_cm-1": 201, "symmetry": "Ag", "relative_intensity": null, "raman_active": true, "kinetic_energy": "O 67%, Mn 19%", "motion": "stretches Mn–O"}, {"frequency_cm-1": 203, "symmetry": "Bg", "relative_intensity": null, "raman_active": true, "kinetic_energy": "O 62%, Mn 24%"}, {"frequency_cm-1": 210, "symmetry": "Bu (⊥ b)", "relative_intensity": 9, "raman_active": false, "kinetic_energy": "O 68%, Mn 24%"}, {"frequency_cm-1": 213, "symmetry": "Bg", "relative_intensity": null, "raman_active": true, "kinetic_energy": "O 63%, Mn 19%, P 18%", "motion": "shifts PO₄ groups"}, {"frequency_cm-1": 215, "symmetry": "Au (∥ b)", "relative_intensity": 0, "raman_active": false, "kinetic_energy": "O 78%, Mn 19%", "motion": "turns PO₄ groups"}, {"frequency_cm-1": 215, "symmetry": "Bg", "relative_intensity": null, "raman_active": true, "kinetic_energy": "O 50%, Mn 39%"}, {"frequency_cm-1": 222, "symmetry": "Bu (⊥ b)", "relative_intensity": 4, "raman_active": false, "kinetic_energy": "O 67%, Mn 26%", "motion": "stretches Mn–O"}, {"frequency_cm-1": 228, "symmetry": "Ag", "relative_intensity": null, "raman_active": true, "kinetic_energy": "O 62%, Mn 23%"}, {"frequency_cm-1": 228, "symmetry": "Bg", "relative_intensity": null, "raman_active": true, "kinetic_energy": "Mn 45%, O 41%"}, {"frequency_cm-1": 233, "symmetry": "Ag", "relative_intensity": null, "raman_active": true, "kinetic_energy": "O 54%, Mn 37%", "motion": "stretches Mn–O"}, {"frequency_cm-1": 238, "symmetry": "Bu (⊥ b)", "relative_intensity": 0, "raman_active": false, "kinetic_energy": "O 70%, Mn 29%", "motion": "turns PO₄ groups"}, {"frequency_cm-1": 239, "symmetry": "Au (∥ b)", "relative_intensity": 1, "raman_active": false, "kinetic_energy": "O 63%, Mn 34%", "motion": "turns PO₄ groups"}, {"frequency_cm-1": 240, "symmetry": "Bg", "relative_intensity": null, "raman_active": true, "kinetic_energy": "O 62%, Mn 32%"}, {"frequency_cm-1": 246, "symmetry": "Au (∥ b)", "relative_intensity": 0, "raman_active": false, "kinetic_energy": "Mn 56%, O 41%"}, {"frequency_cm-1": 247, "symmetry": "Bg", "relative_intensity": null, "raman_active": true, "kinetic_energy": "O 45%, Mn 43%"}, {"frequency_cm-1": 251, "symmetry": "Ag", "relative_intensity": null, "raman_active": true, "kinetic_energy": "O 64%, Mn 22%"}, {"frequency_cm-1": 252, "symmetry": "Bu (⊥ b)", "relative_intensity": 1, "raman_active": false, "kinetic_energy": "O 64%, P 19%, Mn 17%"}, {"frequency_cm-1": 263, "symmetry": "Au (∥ b)", "relative_intensity": 8, "raman_active": false, "kinetic_energy": "O 64%, Mn 27%", "motion": "stretches Mn–O"}, {"frequency_cm-1": 269, "symmetry": "Bu (⊥ b)", "relative_intensity": 2, "raman_active": false, "kinetic_energy": "Mn 43%, O 38%, P 20%"}, {"frequency_cm-1": 278, "symmetry": "Ag", "relative_intensity": null, "raman_active": true, "kinetic_energy": "O 77%, Mn 15%", "motion": "turns PO₄ groups"}, {"frequency_cm-1": 293, "symmetry": "Bg", "relative_intensity": null, "raman_active": true, "kinetic_energy": "O 61%, Mn 23%, P 17%", "motion": "stretches Mn–O"}, {"frequency_cm-1": 295, "symmetry": "Au (∥ b)", "relative_intensity": 0, "raman_active": false, "kinetic_energy": "O 65%, Mn 26%", "motion": "stretches Mn–O"}, {"frequency_cm-1": 297, "symmetry": "Bu (⊥ b)", "relative_intensity": 6, "raman_active": false, "kinetic_energy": "O 59%, Mn 38%", "motion": "stretches Mn–O"}, {"frequency_cm-1": 301, "symmetry": "Bg", "relative_intensity": null, "raman_active": true, "kinetic_energy": "O 69%, Mn 21%", "motion": "stretches Mn–O"}, {"frequency_cm-1": 303, "symmetry": "Ag", "relative_intensity": null, "raman_active": true, "kinetic_energy": "O 55%, Mn 35%", "motion": "stretches Mn–O"}, {"frequency_cm-1": 311, "symmetry": "Bu (⊥ b)", "relative_intensity": 1, "raman_active": false, "kinetic_energy": "O 62%, Mn 20%, P 18%", "motion": "stretches Mn–O"}, {"frequency_cm-1": 322, "symmetry": "Bg", "relative_intensity": null, "raman_active": true, "kinetic_energy": "O 62%, Mn 29%", "motion": "stretches Mn–O"}, {"frequency_cm-1": 339, "symmetry": "Au (∥ b)", "relative_intensity": 17, "raman_active": false, "kinetic_energy": "O 49%, Mn 38%", "motion": "stretches Mn–O"}, {"frequency_cm-1": 350, "symmetry": "Ag", "relative_intensity": null, "raman_active": true, "kinetic_energy": "O 49%, Mn 37%", "motion": "stretches Mn–O"}, {"frequency_cm-1": 381, "symmetry": "Ag", "relative_intensity": null, "raman_active": true, "kinetic_energy": "O 71%, Mn 23%", "motion": "stretches Mn–O"}, {"frequency_cm-1": 388, "symmetry": "Bu (⊥ b)", "relative_intensity": 8, "raman_active": false, "kinetic_energy": "O 80%, Mn 18%", "motion": "bends PO₄ groups"}, {"frequency_cm-1": 389, "symmetry": "Bg", "relative_intensity": null, "raman_active": true, "kinetic_energy": "O 59%, Mn 32%", "motion": "stretches Mn–O"}, {"frequency_cm-1": 390, "symmetry": "Bu (⊥ b)", "relative_intensity": 8, "raman_active": false, "kinetic_energy": "O 71%, Mn 21%", "motion": "stretches Mn–O"}, {"frequency_cm-1": 391, "symmetry": "Au (∥ b)", "relative_intensity": 0, "raman_active": false, "kinetic_energy": "O 62%, Mn 33%", "motion": "stretches Mn–O"}, {"frequency_cm-1": 401, "symmetry": "Au (∥ b)", "relative_intensity": 0, "raman_active": false, "kinetic_energy": "O 87%", "motion": "bends PO₄ groups"}, {"frequency_cm-1": 402, "symmetry": "Ag", "relative_intensity": null, "raman_active": true, "kinetic_energy": "O 81%", "motion": "bends PO₄ groups"}, {"frequency_cm-1": 407, "symmetry": "Bg", "relative_intensity": null, "raman_active": true, "kinetic_energy": "O 93%", "motion": "bends PO₄ groups"}, {"frequency_cm-1": 412, "symmetry": "Bu (⊥ b)", "relative_intensity": 0, "raman_active": false, "kinetic_energy": "O 93%", "motion": "bends PO₄ groups"}, {"frequency_cm-1": 421, "symmetry": "Ag", "relative_intensity": null, "raman_active": true, "kinetic_energy": "O 96%", "motion": "bends PO₄ groups"}, {"frequency_cm-1": 437, "symmetry": "Ag", "relative_intensity": null, "raman_active": true, "kinetic_energy": "O 93%", "motion": "bends PO₄ groups"}, {"frequency_cm-1": 437, "symmetry": "Au (∥ b)", "relative_intensity": 1, "raman_active": false, "kinetic_energy": "O 95%", "motion": "bends PO₄ groups"}, {"frequency_cm-1": 445, "symmetry": "Bg", "relative_intensity": null, "raman_active": true, "kinetic_energy": "O 92%", "motion": "bends PO₄ groups"}, {"frequency_cm-1": 450, "symmetry": "Ag", "relative_intensity": null, "raman_active": true, "kinetic_energy": "O 93%", "motion": "bends PO₄ groups"}, {"frequency_cm-1": 453, "symmetry": "Bu (⊥ b)", "relative_intensity": 0, "raman_active": false, "kinetic_energy": "O 91%", "motion": "bends PO₄ groups"}, {"frequency_cm-1": 453, "symmetry": "Bg", "relative_intensity": null, "raman_active": true, "kinetic_energy": "O 95%", "motion": "bends PO₄ groups"}, {"frequency_cm-1": 464, "symmetry": "Bg", "relative_intensity": null, "raman_active": true, "kinetic_energy": "O 90%", "motion": "bends PO₄ groups"}, {"frequency_cm-1": 473, "symmetry": "Au (∥ b)", "relative_intensity": 0, "raman_active": false, "kinetic_energy": "O 91%", "motion": "bends PO₄ groups"}, {"frequency_cm-1": 481, "symmetry": "Bu (⊥ b)", "relative_intensity": 1, "raman_active": false, "kinetic_energy": "O 93%", "motion": "bends PO₄ groups"}, {"frequency_cm-1": 485, "symmetry": "Au (∥ b)", "relative_intensity": 0, "raman_active": false, "kinetic_energy": "O 92%", "motion": "bends PO₄ groups"}, {"frequency_cm-1": 535, "symmetry": "Au (∥ b)", "relative_intensity": 9, "raman_active": false, "kinetic_energy": "O 74%, P 25%", "motion": "bends PO₄ groups"}, {"frequency_cm-1": 535, "symmetry": "Bg", "relative_intensity": null, "raman_active": true, "kinetic_energy": "O 72%, P 27%", "motion": "bends PO₄ groups"}, {"frequency_cm-1": 542, "symmetry": "Bu (⊥ b)", "relative_intensity": 7, "raman_active": false, "kinetic_energy": "O 72%, P 26%", "motion": "bends PO₄ groups"}, {"frequency_cm-1": 544, "symmetry": "Ag", "relative_intensity": null, "raman_active": true, "kinetic_energy": "O 74%, P 25%", "motion": "bends PO₄ groups"}, {"frequency_cm-1": 552, "symmetry": "Au (∥ b)", "relative_intensity": 0, "raman_active": false, "kinetic_energy": "O 75%, P 23%", "motion": "bends PO₄ groups"}, {"frequency_cm-1": 555, "symmetry": "Bg", "relative_intensity": null, "raman_active": true, "kinetic_energy": "O 77%, P 22%", "motion": "bends PO₄ groups"}, {"frequency_cm-1": 556, "symmetry": "Ag", "relative_intensity": null, "raman_active": true, "kinetic_energy": "O 76%, P 23%", "motion": "bends PO₄ groups"}, {"frequency_cm-1": 561, "symmetry": "Bu (⊥ b)", "relative_intensity": 9, "raman_active": false, "kinetic_energy": "O 73%, P 23%", "motion": "bends PO₄ groups"}, {"frequency_cm-1": 566, "symmetry": "Au (∥ b)", "relative_intensity": 0, "raman_active": false, "kinetic_energy": "O 70%, P 26%", "motion": "bends PO₄ groups"}, {"frequency_cm-1": 566, "symmetry": "Bu (⊥ b)", "relative_intensity": 1, "raman_active": false, "kinetic_energy": "O 76%, P 22%", "motion": "bends PO₄ groups"}, {"frequency_cm-1": 570, "symmetry": "Au (∥ b)", "relative_intensity": 7, "raman_active": false, "kinetic_energy": "O 75%, P 23%", "motion": "bends PO₄ groups"}, {"frequency_cm-1": 572, "symmetry": "Ag", "relative_intensity": null, "raman_active": true, "kinetic_energy": "O 74%, P 24%", "motion": "bends PO₄ groups"}, {"frequency_cm-1": 575, "symmetry": "Bu (⊥ b)", "relative_intensity": 2, "raman_active": false, "kinetic_energy": "O 76%, P 21%", "motion": "bends PO₄ groups"}, {"frequency_cm-1": 577, "symmetry": "Ag", "relative_intensity": null, "raman_active": true, "kinetic_energy": "O 70%, P 25%", "motion": "bends PO₄ groups"}, {"frequency_cm-1": 580, "symmetry": "Bg", "relative_intensity": null, "raman_active": true, "kinetic_energy": "O 73%, P 24%", "motion": "bends PO₄ groups"}, {"frequency_cm-1": 591, "symmetry": "Bg", "relative_intensity": null, "raman_active": true, "kinetic_energy": "O 79%, P 17%", "motion": "bends PO₄ groups"}, {"frequency_cm-1": 599, "symmetry": "Bu (⊥ b)", "relative_intensity": 12, "raman_active": false, "kinetic_energy": "O 74%, P 25%", "motion": "bends PO₄ groups"}, {"frequency_cm-1": 607, "symmetry": "Ag", "relative_intensity": null, "raman_active": true, "kinetic_energy": "O 75%, P 22%", "motion": "bends PO₄ groups"}, {"frequency_cm-1": 618, "symmetry": "Au (∥ b)", "relative_intensity": 0, "raman_active": false, "kinetic_energy": "O 73%, P 26%", "motion": "bends PO₄ groups"}, {"frequency_cm-1": 621, "symmetry": "Bu (⊥ b)", "relative_intensity": 8, "raman_active": false, "kinetic_energy": "O 75%, P 24%", "motion": "bends PO₄ groups"}, {"frequency_cm-1": 626, "symmetry": "Bg", "relative_intensity": null, "raman_active": true, "kinetic_energy": "O 77%, P 21%", "motion": "bends PO₄ groups"}, {"frequency_cm-1": 626, "symmetry": "Au (∥ b)", "relative_intensity": 0, "raman_active": false, "kinetic_energy": "O 77%, P 21%", "motion": "bends PO₄ groups"}, {"frequency_cm-1": 632, "symmetry": "Bg", "relative_intensity": null, "raman_active": true, "kinetic_energy": "O 75%, P 23%", "motion": "bends PO₄ groups"}, {"frequency_cm-1": 632, "symmetry": "Ag", "relative_intensity": null, "raman_active": true, "kinetic_energy": "O 76%, P 22%", "motion": "bends PO₄ groups"}, {"frequency_cm-1": 947, "symmetry": "Au (∥ b)", "relative_intensity": 0, "raman_active": false, "kinetic_energy": "O 97%", "motion": "stretches P–O symmetrically"}, {"frequency_cm-1": 952, "symmetry": "Bu (⊥ b)", "relative_intensity": 2, "raman_active": false, "kinetic_energy": "O 97%", "motion": "stretches P–O symmetrically"}, {"frequency_cm-1": 953, "symmetry": "Bg", "relative_intensity": null, "raman_active": true, "kinetic_energy": "O 94%", "motion": "stretches P–O"}, {"frequency_cm-1": 955, "symmetry": "Ag", "relative_intensity": null, "raman_active": true, "kinetic_energy": "O 93%", "motion": "stretches P–O"}, {"frequency_cm-1": 956, "symmetry": "Bg", "relative_intensity": null, "raman_active": true, "kinetic_energy": "O 93%", "motion": "stretches P–O"}, {"frequency_cm-1": 957, "symmetry": "Ag", "relative_intensity": null, "raman_active": true, "kinetic_energy": "O 93%", "motion": "stretches P–O"}, {"frequency_cm-1": 961, "symmetry": "Au (∥ b)", "relative_intensity": 0, "raman_active": false, "kinetic_energy": "O 93%", "motion": "stretches P–O"}, {"frequency_cm-1": 964, "symmetry": "Bu (⊥ b)", "relative_intensity": 8, "raman_active": false, "kinetic_energy": "O 95%", "motion": "stretches P–O"}, {"frequency_cm-1": 987, "symmetry": "Au (∥ b)", "relative_intensity": 85, "raman_active": false, "kinetic_energy": "O 59%, P 41%", "motion": "stretches P–O antisymmetrically"}, {"frequency_cm-1": 990, "symmetry": "Bu (⊥ b)", "relative_intensity": 17, "raman_active": false, "kinetic_energy": "O 58%, P 42%", "motion": "stretches P–O antisymmetrically"}, {"frequency_cm-1": 1000, "symmetry": "Ag", "relative_intensity": null, "raman_active": true, "kinetic_energy": "O 59%, P 41%", "motion": "stretches P–O antisymmetrically"}, {"frequency_cm-1": 1007, "symmetry": "Bg", "relative_intensity": null, "raman_active": true, "kinetic_energy": "O 60%, P 40%", "motion": "stretches P–O antisymmetrically"}, {"frequency_cm-1": 1013, "symmetry": "Au (∥ b)", "relative_intensity": 3, "raman_active": false, "kinetic_energy": "O 59%, P 41%", "motion": "stretches P–O antisymmetrically"}, {"frequency_cm-1": 1018, "symmetry": "Bu (⊥ b)", "relative_intensity": 100, "raman_active": false, "kinetic_energy": "O 60%, P 40%", "motion": "stretches P–O antisymmetrically"}, {"frequency_cm-1": 1018, "symmetry": "Ag", "relative_intensity": null, "raman_active": true, "kinetic_energy": "O 62%, P 38%", "motion": "stretches P–O antisymmetrically"}, {"frequency_cm-1": 1026, "symmetry": "Ag", "relative_intensity": null, "raman_active": true, "kinetic_energy": "O 66%, P 34%", "motion": "stretches P–O antisymmetrically"}, {"frequency_cm-1": 1027, "symmetry": "Au (∥ b)", "relative_intensity": 7, "raman_active": false, "kinetic_energy": "O 63%, P 37%", "motion": "stretches P–O antisymmetrically"}, {"frequency_cm-1": 1028, "symmetry": "Bg", "relative_intensity": null, "raman_active": true, "kinetic_energy": "O 62%, P 38%", "motion": "stretches P–O antisymmetrically"}, {"frequency_cm-1": 1030, "symmetry": "Bu (⊥ b)", "relative_intensity": 83, "raman_active": false, "kinetic_energy": "O 61%, P 39%", "motion": "stretches P–O antisymmetrically"}, {"frequency_cm-1": 1031, "symmetry": "Bg", "relative_intensity": null, "raman_active": true, "kinetic_energy": "O 63%, P 37%", "motion": "stretches P–O antisymmetrically"}, {"frequency_cm-1": 1033, "symmetry": "Au (∥ b)", "relative_intensity": 7, "raman_active": false, "kinetic_energy": "O 60%, P 40%", "motion": "stretches P–O antisymmetrically"}, {"frequency_cm-1": 1037, "symmetry": "Bu (⊥ b)", "relative_intensity": 8, "raman_active": false, "kinetic_energy": "O 60%, P 40%", "motion": "stretches P–O antisymmetrically"}, {"frequency_cm-1": 1038, "symmetry": "Ag", "relative_intensity": null, "raman_active": true, "kinetic_energy": "O 61%, P 39%", "motion": "stretches P–O antisymmetrically"}, {"frequency_cm-1": 1044, "symmetry": "Au (∥ b)", "relative_intensity": 3, "raman_active": false, "kinetic_energy": "O 59%, P 41%", "motion": "stretches P–O antisymmetrically"}, {"frequency_cm-1": 1047, "symmetry": "Ag", "relative_intensity": null, "raman_active": true, "kinetic_energy": "O 57%, P 43%", "motion": "stretches P–O antisymmetrically"}, {"frequency_cm-1": 1053, "symmetry": "Bg", "relative_intensity": null, "raman_active": true, "kinetic_energy": "O 63%, P 37%", "motion": "stretches P–O antisymmetrically"}, {"frequency_cm-1": 1056, "symmetry": "Bg", "relative_intensity": null, "raman_active": true, "kinetic_energy": "O 58%, P 42%", "motion": "stretches P–O antisymmetrically"}, {"frequency_cm-1": 1081, "symmetry": "Bg", "relative_intensity": null, "raman_active": true, "kinetic_energy": "O 58%, P 42%", "motion": "stretches P–O antisymmetrically"}, {"frequency_cm-1": 1090, "symmetry": "Au (∥ b)", "relative_intensity": 10, "raman_active": false, "kinetic_energy": "O 62%, P 38%", "motion": "stretches P–O antisymmetrically"}, {"frequency_cm-1": 1113, "symmetry": "Bu (⊥ b)", "relative_intensity": 7, "raman_active": false, "kinetic_energy": "O 60%, P 40%", "motion": "stretches P–O antisymmetrically"}, {"frequency_cm-1": 1115, "symmetry": "Ag", "relative_intensity": null, "raman_active": true, "kinetic_energy": "O 60%, P 40%", "motion": "stretches P–O antisymmetrically"}, {"frequency_cm-1": 1118, "symmetry": "Bu (⊥ b)", "relative_intensity": 0, "raman_active": false, "kinetic_energy": "O 59%, P 41%", "motion": "stretches P–O antisymmetrically"}]}, "ground_state": {"method": "r²SCAN+U", "program": "dft", "energy_above_hull_meV_per_atom": 0, "magnetic_order": "ferrimagnetic", "kind_of_order_is_decided_in_this_method": false}, "notes_on_the_results": {"notes": ["The second strongest line, at 987 cm⁻¹, is 85% as strong as the strongest, so a small error could make them change places.", "The Born charges, as means over directions and each element's atoms, are 2.43 for Mn, 3.51 for P and −1.79 for O. A line's dipole needn't follow from the mean Born charges, since their principal values run from 1.91 to 2.81 for Mn and from −2.83 to −1.06 for O.", "The remaining notes are on the crystal's structure and ground state.", "The magnetic order is undecided, since the lowest states are too close to rank with confidence.", "The gap depends on the order: in r²SCAN+U and on the same k-points, another state, with opposed spins and no net moment, has a gap that is 0.22 eV wider."]}, "run_times": {"this_property": ["r²SCAN+U finite-difference Γ-point phonons with their ground state (52 atoms, 20 k-points, spin-polarised): 54 min on 16 vCPUs (AMD EPYC).", "r²SCAN+U single point with Berry-phase polarisation, 51 runs (52 atoms, 24 k-points, spin-polarised): 2.6 to 14 min each on 16 vCPUs, summing to 4.9 h.", "r²SCAN+U single point with Berry-phase polarisation, 28 runs (52 atoms, 24 k-points, spin-polarised): 30 to 34 s each on one H100 GPU, summing to 15 min.", "HSE06 single point (52 atoms, 4 k-points, spin-polarised): 41 s on 16 vCPUs (AMD EPYC).", "HSE06 DFPT permittivity and Born charges with their ground state (52 atoms, 4 k-points, spin-polarised): 12 min on 32 vCPUs (AMD EPYC).", "Together these used 99 vCPU-hours and 15 min of an H100."]}}